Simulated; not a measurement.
{"formula": "KNaPtP2", "space_group": "Cmcm", "property": "elastic stiffness", "method": {"name": "r²SCAN, from the stresses under strains of about 1% with the atoms relaxed, at 0 K", "program": "dft", "known_error": "In our tests of r²SCAN on semiconductors and insulators without moments, the bulk modulus was typically 6% from the measured one (167 crystals), and the shear modulus 4%, mostly too high (57). The strained cells have tetrahedra with Blöchl's correction."}, "notes": ["The constants are the independent ones, in Voigt's notation, with x along a and y in the plane of a and b.", "The first three moduli are a polycrystal's, as Hill's means of Reuss's and Voigt's bounds, and they give the sound speeds and the Debye temperature. The hydrostatic bulk modulus is a single crystal's, in the limit of zero pressure. The minimum conductivity is Cahill's estimate of what vibrations alone would carry in the same solid fully disordered, at high temperature, and isn't the crystal's.", "An elastically stable crystal can still have unstable vibrations.", "The values leave out spin–orbit coupling."], "caution": "The crystal's structure or ground state is in some doubt; see the notes after the results.", "structure": {"cell": {"a": 6.27, "b": 12.227, "c": 5.991}, "sites": [["K", "4c", 0, 0.4039, 0.25], ["Na", "4c", 0, 0.7918, 0.25], ["Pt", "4a", 0, 0, 0], ["P", "8g", 0.174, 0.1248, 0.25]], "relaxed_in": "r²SCAN", "starting_structure": "a calculated one, made by putting other elements into a structure from the Materials Project or the Crystallography Open Database and relaxing it with the learned potential PET-OMat"}, "values": {"bulk_modulus_GPa": 32.6, "shear_modulus_GPa": 16.1, "young_modulus_GPa": 41.4, "poisson_ratio": 0.29, "elastically_stable": true, "elastic_constants_GPa": {"C11": 62.3, "C12": 24.2, "C13": 8.2, "C22": 66.5, "C23": 36.0, "C33": 46.3, "C44": 26.8, "C55": 8.7, "C66": 19.3}, "density_g_per_cm3": 4.61, "hydrostatic_bulk_modulus_GPa": 30.5, "bulk_modulus_bounds_GPa": [30.5, 34.7], "shear_modulus_bounds_GPa": [14.0, 18.1], "universal_anisotropy_index": 1.6, "bulk_over_shear_modulus": 2.03, "young_moduli_along_x_y_z_GPa": [52.6, 33.3, 26.4], "linear_compressibilities_along_x_y_z_per_TPa": [13.7, -0.56, 19.6], "longitudinal_sound_speed_km_per_s": 3.42, "transverse_sound_speed_km_per_s": 1.87, "mean_sound_speed_km_per_s": 2.08, "debye_temperature_K": 218, "minimum_lattice_thermal_conductivity_W_per_m_K": 0.49}, "ground_state": {"method": "r²SCAN", "program": "dft", "energy_above_hull_meV_per_atom": 44, "magnetic_order": "none"}, "notes_on_the_results": {"notes": ["The remaining notes are on the crystal's structure and ground state.", "In r²SCAN, a gap as narrow as this crystal's is often half the real one, or less."]}, "run_times": {"this_property": ["r²SCAN relaxation in a fixed cell for the elastic constants, 7 runs (10 atoms, 1,452 k-points): from 9 s (2 steps) to 49 s (4 steps) on 16 vCPUs, summing to 3.6 min.", "r²SCAN single point for the elastic constants (10 atoms, 1,452 k-points): 7 s on 16 vCPUs (AMD EPYC).", "Together these used 60 vCPU-minutes."]}}